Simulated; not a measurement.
{"formula": "Ac3Mg2VO9", "space_group": "P-3m1", "property": "refractive index and optical absorption", "method": {"name": "r²SCAN by independent particles, moved to HSE06's gap, without excitons, local fields, phonons or spin–orbit coupling", "program": "dft", "known_error": "In our tests on 54 crystals with direct gaps over 1.2 eV, it missed the refractive index measured below the gap by 3% on average, while Abbe numbers were about a quarter too high, and absorption near the edge was often only half the measured."}, "notes": ["The onsets share the error of HSE06's gap. In our tests on 25 oxides of early transition metals to which it gave 2 to 4 eV, HSE06 missed the measured gap, mostly an edge of absorption, by 0.4 eV on average, and was usually too wide.", "The remaining notes are on the crystal's structure and ground state.", "The gap in r²SCAN is typically 20 to 30% too narrow, by our tests."], "caution": "Some of these results are doubtful; see the notes after them.", "structure": {"cell": {"a": 5.604, "c": 6.84}, "sites": [["Mg", "2d", "1/3", "2/3", 0.1686], ["Ac", "1a", 0, 0, 0], ["Ac", "2d", "1/3", "2/3", 0.6934], ["V", "1b", 0, 0, 0.5], ["O", "3e", 0.5, 0, 0], ["O", "6i", 0.1581, 0.8419, 0.3427]], "relaxed_in": "r²SCAN", "starting_structure": "a calculated one from the Alexandria database"}, "values": {"refractive_index_at_long_wavelengths": 2.22, "electronic_permittivity": 4.95, "refractive_index_at_589_nm": 2.34, "refractive_index_at_589_nm_by_polarisation": {"across c": 2.33, "along c": 2.37}, "birefringence_at_long_wavelengths": 0.027, "birefringence_at_589_nm": 0.042, "abbe_number": null, "onset_of_direct_absorption_at_1_per_μm_eV": 2.74, "onset_above_band_gap_eV": 0.22, "onset_of_direct_absorption_at_10_per_μm_eV": 3.3, "direct_absorption_at_589_nm_per_μm": 0, "efficiency_of_an_ideal_solar_cell_0.5_μm_thick_by_direct_absorption_percent": 7.4}, "ground_state": {"method": "r²SCAN", "program": "dft", "energy_above_hull_meV_per_atom": 11, "magnetic_order": "none"}, "notes_on_the_results": {"notes": ["Every transition is moved up by 1.07 eV, which makes the least direct gap 2.57 eV, as in HSE06. The band gap in HSE06 is 2.52 eV, and without phonons nothing is absorbed between the two.", "The transition across r²SCAN's least direct gap, at Γ, is forbidden or nearly so: its Kane energy 2|p|²/m is under 0.01 eV. The first transition at that point whose mean Kane energy is 1 eV or more lies 2.20 eV higher.", "Up to 10 eV, the mean ε₂, smoothed by 0.1 eV, has peaks of 4.2 at 3.9 eV, 3.2 at 4.9 eV and 7.8 at 9.6 eV.", "The mean index rises by 0.1291 from 656 to 486 nm, for an Abbe number of 10.4, which doesn't count, since the crystal absorbs at or near those wavelengths.", "Sunlight (AM1.5G) offers 5.9 mA/cm² above the band gap of 2.52 eV, of which a film 500 nm thick on a mirror, with no reflection at its front, absorbs 3.6 by direct transitions. With only the radiative loss of a perfect absorber with that gap, a film's efficiency would be 7.4%.", "Spin–orbit coupling, which is left out, narrows the least direct gap by 0.09 eV, and may move the onsets by as much."]}, "run_times": {"this_property": ["HSE06 single point with band energies (15 atoms, 100 k-points, bands at 4 k-points): 44 s on 32 vCPUs (Intel Xeon).", "r²SCAN single point with independent-particle optics, 2 runs (15 atoms, 100 k-points): 23 s (1 k-point for the optics, 63 empty bands) and 18 min (83 empty bands, k·p interpolation between the k-points) on 4 vCPUs (Intel Xeon).", "Together these used 98 vCPU-minutes."]}}